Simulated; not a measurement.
{"series": "A molecule breaks one of its bonds on a bare surface (the surface: bare bixbyite Y₂O₃(111))", "what_changes": "the etchant", "about": "These values are gathered from the members' own records, and the series may have further members that aren't given here. A pair of members is compared in the methods that have both. The methods disagree on it if two put it in opposite orders, each by more than any stated margin, and it's otherwise too close to tell if one is within that margin. Signs are counted likewise. A percentage is null where the mean size is within the margin. Agreement between methods doesn't show that they're right.", "quantities": [{"quantity": "the barrier from the lowest earlier minimum on the surface to the saddle, in eV", "methods_and_checks": ["Plane-wave PAW DFT on slabs in VASP 6.6.1, with no zero-point terms. A learned potential proposed the structures, r²SCAN+rVV10 converged them, and any other method is a single point on those. This sort of step hasn't been checked against measurements. Where 17 saddles from the same search were set against experiments, mostly for small molecules on silicon and metals, r²SCAN+rVV10's energy from the gas was off by 0.38 eV on average (70% of their mean size), and too low in 16. These checks, and any counts of repeated searches, are from calculations in our DFT code, another code. The quickest 26 of 28 steps that were searched afresh in both codes had the same sort of outcome, though in one a search found only a part of the path. Their r²SCAN+rVV10 barriers and other energies differed by a mean 0.018 eV (under 2%), and by at most 0.05 eV but for two reaction energies (0.13 and 0.28 eV), whose searches probably found different products. The other 2 weren't compared. RPBE has no dispersion term, so can put a state that dispersion binds, as it does a large adsorbed molecule, far too high. The methods' agreement is therefore also counted without it."], "members": [{"member": "Br₂", "note": "A path with no barrier was found."}, {"member": "CH₂F₂", "r²SCAN+rVV10": 1.58, "HSE06-D3(BJ)": 1.84, "rev-vdW-DF2": 1.42, "RPBE": 1.45}, {"member": "CH₃Cl", "note": "Its own record lists a doubt.", "r²SCAN+rVV10": 1.4, "HSE06-D3(BJ)": 1.64, "rev-vdW-DF2": 1.31, "RPBE": 1.46}, {"member": "CH₃F", "r²SCAN+rVV10": 1.5, "HSE06-D3(BJ)": 1.79, "rev-vdW-DF2": 1.37, "RPBE": 1.49}, {"member": "COF₂", "note": "A path with no barrier was found."}, {"member": "Cl₂", "note": "A path with no barrier was found."}, {"member": "PF₃", "note": "A path with no barrier was found. Its path starts from an adduct with the surface, whose forming wasn't followed."}, {"member": "SOCl₂", "note": "A path with no barrier was found."}], "agreement": {"margin": 0.03, "all methods but RPBE": {"on_each_member's_sign": {"agree": 3, "disagree": 0}, "on_each_pair's_order": {"agree": 3, "disagree": 0}}, "all methods": {"on_each_member's_sign": {"agree": 3, "disagree": 0}, "on_each_pair's_order": {"agree": 0, "disagree": 1, "too_close_to_tell": 2}}, "HSE06-D3(BJ) against r²SCAN+rVV10": {"on_each_member's_sign": {"agree": 3, "disagree": 0}, "on_each_pair's_order": {"agree": 3, "disagree": 0}, "mean_difference": 0.263, "mean_absolute_difference_as_percent_of_the_mean_size": 17.6, "mean_absolute_difference_in_changes_between_members_as_percent_of_their_mean_size": 27.8}, "rev-vdW-DF2 against r²SCAN+rVV10": {"on_each_member's_sign": {"agree": 3, "disagree": 0}, "on_each_pair's_order": {"agree": 3, "disagree": 0}, "mean_difference": -0.127, "mean_absolute_difference_as_percent_of_the_mean_size": 8.5, "mean_absolute_difference_in_changes_between_members_as_percent_of_their_mean_size": 38.9}, "RPBE against r²SCAN+rVV10": {"on_each_member's_sign": {"agree": 3, "disagree": 0}, "on_each_pair's_order": {"agree": 0, "disagree": 1, "too_close_to_tell": 2}, "mean_difference": -0.0267, "mean_absolute_difference_as_percent_of_the_mean_size": 4.5, "mean_absolute_difference_in_changes_between_members_as_percent_of_their_mean_size": 105.6}}}, {"quantity": "the largest rise on the whole way from the reactants to the products, any desorption included, in eV"}, {"quantity": "the saddle's energy from the gas, in eV", "methods_and_checks": ["Plane-wave PAW DFT on slabs in VASP 6.6.1, with no zero-point terms. A learned potential proposed the structures, r²SCAN+rVV10 converged them, and any other method is a single point on those. This sort of step hasn't been checked against measurements. Where 17 saddles from the same search were set against experiments, mostly for small molecules on silicon and metals, r²SCAN+rVV10's energy from the gas was off by 0.38 eV on average (70% of their mean size), and too low in 16. These checks, and any counts of repeated searches, are from calculations in our DFT code, another code. The quickest 26 of 28 steps that were searched afresh in both codes had the same sort of outcome, though in one a search found only a part of the path. Their r²SCAN+rVV10 barriers and other energies differed by a mean 0.018 eV (under 2%), and by at most 0.05 eV but for two reaction energies (0.13 and 0.28 eV), whose searches probably found different products. The other 2 weren't compared. RPBE has no dispersion term, so can put a state that dispersion binds, as it does a large adsorbed molecule, far too high. The methods' agreement is therefore also counted without it."], "members": [{"member": "Br₂", "note": "A path with no barrier was found."}, {"member": "CH₂F₂", "r²SCAN+rVV10": 0.68, "HSE06-D3(BJ)": 1.05, "rev-vdW-DF2": 0.65, "RPBE": 1.24}, {"member": "CH₃Cl", "note": "Its own record lists a doubt.", "r²SCAN+rVV10": 0.48, "HSE06-D3(BJ)": 0.72, "rev-vdW-DF2": 0.48, "RPBE": 1.21}, {"member": "CH₃F", "r²SCAN+rVV10": 0.71, "HSE06-D3(BJ)": 1.08, "rev-vdW-DF2": 0.67, "RPBE": 1.23}, {"member": "COF₂", "note": "A path with no barrier was found."}, {"member": "Cl₂", "note": "A path with no barrier was found."}, {"member": "PF₃", "note": "A path with no barrier was found. Its path starts from an adduct with the surface, whose forming wasn't followed."}, {"member": "SOCl₂", "note": "A path with no barrier was found."}], "agreement": {"margin": 0.03, "all methods but RPBE": {"on_each_member's_sign": {"agree": 3, "disagree": 0}, "on_each_pair's_order": {"agree": 2, "disagree": 0, "too_close_to_tell": 1}}, "all methods": {"on_each_member's_sign": {"agree": 3, "disagree": 0}, "on_each_pair's_order": {"agree": 0, "disagree": 0, "too_close_to_tell": 3}}, "HSE06-D3(BJ) against r²SCAN+rVV10": {"on_each_member's_sign": {"agree": 3, "disagree": 0}, "on_each_pair's_order": {"agree": 2, "disagree": 0, "too_close_to_tell": 1}, "mean_difference": 0.327, "mean_absolute_difference_as_percent_of_the_mean_size": 52.4, "mean_absolute_difference_in_changes_between_members_as_percent_of_their_mean_size": 56.5}, "rev-vdW-DF2 against r²SCAN+rVV10": {"on_each_member's_sign": {"agree": 3, "disagree": 0}, "on_each_pair's_order": {"agree": 2, "disagree": 0, "too_close_to_tell": 1}, "mean_difference": -0.0233, "mean_absolute_difference_as_percent_of_the_mean_size": 3.7, "mean_absolute_difference_in_changes_between_members_as_percent_of_their_mean_size": 17.4}, "RPBE against r²SCAN+rVV10": {"on_each_member's_sign": {"agree": 3, "disagree": 0}, "on_each_pair's_order": {"agree": 0, "disagree": 0, "too_close_to_tell": 3}, "mean_difference": 0.603, "mean_absolute_difference_as_percent_of_the_mean_size": 96.8, "mean_absolute_difference_in_changes_between_members_as_percent_of_their_mean_size": 91.3}}}, {"quantity": "the reaction energy, in eV", "methods_and_checks": ["Plane-wave PAW DFT on slabs in VASP 6.6.1, with no zero-point terms. A learned potential proposed the structures, r²SCAN+rVV10 converged them, and any other method is a single point on those. This sort of step hasn't been checked against measurements. Where 17 saddles from the same search were set against experiments, mostly for small molecules on silicon and metals, r²SCAN+rVV10's energy from the gas was off by 0.38 eV on average (70% of their mean size), and too low in 16. These checks, and any counts of repeated searches, are from calculations in our DFT code, another code. The quickest 26 of 28 steps that were searched afresh in both codes had the same sort of outcome, though in one a search found only a part of the path. Their r²SCAN+rVV10 barriers and other energies differed by a mean 0.018 eV (under 2%), and by at most 0.05 eV but for two reaction energies (0.13 and 0.28 eV), whose searches probably found different products. The other 2 weren't compared. RPBE has no dispersion term, so can put a state that dispersion binds, as it does a large adsorbed molecule, far too high. The methods' agreement is therefore also counted without it. A member's note names its product. In a plain one just one of the gas's bonds has parted, no halogen has taken the site of one of the surface's anions, and no two of those have bonded. A product that has reacted further can lie far lower, and so doesn't compare with plain ones."], "members": [{"member": "Br₂", "note": "Its path ends as Br (on 1 O) + Br (on 3 Y). It's to the lowest product found, which is at another bond or site than the path. The path's own is -2.11 eV in r²SCAN+rVV10. The lowest product found is another form of Br (on 1 O) + Br (on 3 Y).", "r²SCAN+rVV10": -2.57, "HSE06-D3(BJ)": -2.69, "rev-vdW-DF2": -2.27, "RPBE": -1.49}, {"member": "CH₂F₂", "note": "Its path ends as CH₂F (on 1 O and 1 Y) + F (on 3 Y). DFT also met a lower product, in which F124 has taken O119's site, for a reaction energy of -3.76 eV in r²SCAN+rVV10.", "r²SCAN+rVV10": -3.39, "HSE06-D3(BJ)": -3.22, "rev-vdW-DF2": -3.14, "RPBE": -2.46}, {"member": "CH₃Cl", "note": "Its own record lists a doubt. Its path ends as CH₃ (on 1 O) + Cl (on 3 Y).", "r²SCAN+rVV10": -3.21, "HSE06-D3(BJ)": -3.27, "rev-vdW-DF2": -2.94, "RPBE": -2.19}, {"member": "CH₃F", "note": "Its path ends as CH₃ (on 1 O) + F (on 3 Y).", "r²SCAN+rVV10": -3.01, "HSE06-D3(BJ)": -2.93, "rev-vdW-DF2": -2.81, "RPBE": -2.24}, {"member": "COF₂", "note": "Its path ends as COF (on 1 O and 1 Y) + F (on 3 Y). It's to the lowest product found, which is at another bond or site than the path. The path's own is -3.75 eV in r²SCAN+rVV10. The lowest product found with no other bond of the gas parted, no halogen in an anion's site and no new bond between anions is another form of COF (on 1 O and 1 Y) + F (on 3 Y). DFT also met a lower product, in which F123 has taken O119's site, for a reaction energy of -4.59 eV in r²SCAN+rVV10.", "r²SCAN+rVV10": -4.11, "HSE06-D3(BJ)": -4.01, "rev-vdW-DF2": -3.81, "RPBE": -3.19}, {"member": "Cl₂", "note": "Its path ends as Cl (on 1 O) + Cl (on 3 Y). It's to the lowest product found, which is at another bond or site than the path. The path's own is -2.41 eV in r²SCAN+rVV10. The lowest product found is another form of Cl (on 1 O) + Cl (on 3 Y).", "r²SCAN+rVV10": -2.71, "HSE06-D3(BJ)": -2.73, "rev-vdW-DF2": -2.42, "RPBE": -1.77}, {"member": "PF₃", "note": "Its own record lists a doubt. Its path starts from an adduct with the surface, whose forming wasn't followed. Its path ends as F (on 3 Y) + PF₂ (on 1 O and 1 Y). It's to the lowest product found, which is at another bond or site than the path. The path's own is -3.02 eV in r²SCAN+rVV10. The lowest product found with no other bond of the gas parted, no halogen in an anion's site and no new bond between anions is another form of F (on 3 Y) + PF₂ (on 1 O and 1 Y). DFT also met a lower product, in which F122 has taken O119's site, for a reaction energy of -3.81 eV in r²SCAN+rVV10.", "r²SCAN+rVV10": -3.38, "HSE06-D3(BJ)": -3.35, "rev-vdW-DF2": -3.13, "RPBE": -2.41}, {"member": "SOCl₂", "note": "Its path ends as Cl (on 3 Y) + SOCl (on 1 O and 1 Y). It's to the lowest product found, which is at another bond or site than the path. The path's own is -4.10 eV in r²SCAN+rVV10. The lowest product found with no other bond of the gas parted is another form of Cl (on 3 Y) + SOCl (on 1 O and 1 Y).", "r²SCAN+rVV10": -4.34, "HSE06-D3(BJ)": -4.58, "rev-vdW-DF2": -3.88, "RPBE": -2.96}], "agreement": {"margin": 0.03, "all methods but RPBE": {"on_each_member's_sign": {"agree": 8, "disagree": 0}, "on_each_pair's_order": {"agree": 26, "disagree": 1, "too_close_to_tell": 1}}, "all methods": {"on_each_member's_sign": {"agree": 8, "disagree": 0}, "on_each_pair's_order": {"agree": 24, "disagree": 4}}, "HSE06-D3(BJ) against r²SCAN+rVV10": {"on_each_member's_sign": {"agree": 8, "disagree": 0}, "on_each_pair's_order": {"agree": 26, "disagree": 1, "too_close_to_tell": 1}, "mean_difference": -0.0075, "mean_absolute_difference_as_percent_of_the_mean_size": 3.1, "mean_absolute_difference_in_changes_between_members_as_percent_of_their_mean_size": 21.4}, "rev-vdW-DF2 against r²SCAN+rVV10": {"on_each_member's_sign": {"agree": 8, "disagree": 0}, "on_each_pair's_order": {"agree": 27, "disagree": 0, "too_close_to_tell": 1}, "mean_difference": 0.29, "mean_absolute_difference_as_percent_of_the_mean_size": 8.7, "mean_absolute_difference_in_changes_between_members_as_percent_of_their_mean_size": 10.8}, "RPBE against r²SCAN+rVV10": {"on_each_member's_sign": {"agree": 8, "disagree": 0}, "on_each_pair's_order": {"agree": 25, "disagree": 2, "too_close_to_tell": 1}, "mean_difference": 1.0, "mean_absolute_difference_as_percent_of_the_mean_size": 30.0, "mean_absolute_difference_in_changes_between_members_as_percent_of_their_mean_size": 25.9}}}, {"quantity": "the adsorption energy, in eV", "methods_and_checks": ["Plane-wave PAW DFT on slabs in VASP 6.6.1, with no zero-point terms. A learned potential proposed the structures, r²SCAN+rVV10 converged them, and any other method is a single point on those. This sort of step hasn't been checked against measurements. Where 17 saddles from the same search were set against experiments, mostly for small molecules on silicon and metals, r²SCAN+rVV10's energy from the gas was off by 0.38 eV on average (70% of their mean size), and too low in 16. These checks, and any counts of repeated searches, are from calculations in our DFT code, another code. The quickest 26 of 28 steps that were searched afresh in both codes had the same sort of outcome, though in one a search found only a part of the path. Their r²SCAN+rVV10 barriers and other energies differed by a mean 0.018 eV (under 2%), and by at most 0.05 eV but for two reaction energies (0.13 and 0.28 eV), whose searches probably found different products. The other 2 weren't compared. RPBE has no dispersion term, so can put a state that dispersion binds, as it does a large adsorbed molecule, far too high. The methods' agreement is therefore also counted without it."], "members": [{"member": "CH₂F₂", "r²SCAN+rVV10": -0.9, "HSE06-D3(BJ)": -0.79, "rev-vdW-DF2": -0.76, "RPBE": -0.21}, {"member": "CH₃Cl", "note": "Its own record lists a doubt.", "r²SCAN+rVV10": -0.92, "HSE06-D3(BJ)": -0.92, "rev-vdW-DF2": -0.83, "RPBE": -0.25}, {"member": "CH₃F", "r²SCAN+rVV10": -0.79, "HSE06-D3(BJ)": -0.71, "rev-vdW-DF2": -0.7, "RPBE": -0.26}, {"member": "PF₃", "note": "Its lowest adsorbed state is an adduct, at -1.18 eV in r²SCAN+rVV10. Its path starts from an adduct with the surface, whose forming wasn't followed."}, {"member": "SOCl₂", "r²SCAN+rVV10": -1.23, "HSE06-D3(BJ)": -1.16, "rev-vdW-DF2": -1.17, "RPBE": -0.13}], "agreement": {"margin": 0.03, "all methods but RPBE": {"on_each_member's_sign": {"agree": 4, "disagree": 0}, "on_each_pair's_order": {"agree": 5, "disagree": 0, "too_close_to_tell": 1}}, "all methods": {"on_each_member's_sign": {"agree": 4, "disagree": 0}, "on_each_pair's_order": {"agree": 0, "disagree": 4, "too_close_to_tell": 2}}, "HSE06-D3(BJ) against r²SCAN+rVV10": {"on_each_member's_sign": {"agree": 4, "disagree": 0}, "on_each_pair's_order": {"agree": 5, "disagree": 0, "too_close_to_tell": 1}, "mean_difference": 0.065, "mean_absolute_difference_as_percent_of_the_mean_size": 6.8, "mean_absolute_difference_in_changes_between_members_as_percent_of_their_mean_size": 25.4}, "rev-vdW-DF2 against r²SCAN+rVV10": {"on_each_member's_sign": {"agree": 4, "disagree": 0}, "on_each_pair's_order": {"agree": 5, "disagree": 0, "too_close_to_tell": 1}, "mean_difference": 0.095, "mean_absolute_difference_as_percent_of_the_mean_size": 9.9, "mean_absolute_difference_in_changes_between_members_as_percent_of_their_mean_size": 17.9}, "RPBE against r²SCAN+rVV10": {"on_each_member's_sign": {"agree": 4, "disagree": 0}, "on_each_pair's_order": {"agree": 0, "disagree": 4, "too_close_to_tell": 2}, "mean_difference": 0.748, "mean_absolute_difference_as_percent_of_the_mean_size": 77.9, "mean_absolute_difference_in_changes_between_members_as_percent_of_their_mean_size": 129.1}}}]}